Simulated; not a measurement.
{"formula": "ErMoO4Cl", "space_group": "C2/m", "property": "lattice thermal conductivity", "of": {"temperature_K": 300}, "method": {"name": "the phonons' Boltzmann equation with three-phonon, four-phonon and isotope scattering, and wave-like tunnelling between branches, on forces from r²SCAN", "program": "Our DFT code, phono3py 4.13 and FourPhonon 1.3, with our own scripts for the force constants", "known_error": "In our test of r²SCAN near 300 K on 7 crystals with such strongly damped phonons, it was typically a factor of 1.4 from the measured value, and mostly too low."}, "notes": ["The crystal is taken as perfectly ordered, and any mixing of its elements on one kind of site, as in a solid solution, would usually lower the conductivity, and greatly if their masses differ widely.", "The conductivity is a mean over directions, for the perfect lattice as it is at 0 K, whether or not that survives to this temperature.", "The force constants were fitted to the forces in 100 randomly displaced supercells, with Born charges found by perturbation theory in our DFT code with r²SCAN.", "The strongest bonds set the cubic forces' share, which says little of a loosely held atom.", "The carriers' medians are weighted by the heat that each mode carries, and that of the free path needn't be the product of the other two. These medians follow whichever modes still carry the heat, so more scattering can raise them.", "Branches are counted from the lowest at each wavevector.", "The phonons' mesh has 630 wavevectors, and a listed mode's share of the heat is that of all its equivalent wavevectors together. The modes nearest Γ also stand for the longer waves that the mesh misses, so their shares, and those of the lowest frequencies, depend on the mesh. The four-phonon rates are sampled at random, so the lifetime and share of a mode that is scattered mostly that way can be far off.", "Tunnelling between branches is in the conductivity, and is left out of the shares of the heat and of the medians.", "The 4f levels of Er, which scatter phonons and hold heat in a real crystal, are left out.", "An element's sites are numbered in the order in which the structure lists them.", "Wavevectors q are in the reciprocal axes of the conventional cell.", "Our tests of these vibrations against measurement had no crystal with a partly filled 4f shell in the core.", "The remaining notes are on the crystal's structure and ground state.", "Er is calculated as trivalent, with its 4f electrons held in the core, so their moment and levels are left out. Its PAW file is pslibrary's, regenerated with an added f projector that was set by agreement with VASP.", "The gap in r²SCAN is usually too narrow, but the 4f levels that are left out, above all Pr's and Tb's, can really lie inside a wide gap, and make the real one narrower still."], "caution": "Some of these results are doubtful; see the notes after them.", "values": {"conductivity_W_per_m_K": 1.8, "conductivity_by_axis_W_per_m_K": null, "principal_conductivities_W_per_m_K": null, "isotopically_pure_conductivity_W_per_m_K": 1.8, "conductivity_in_100_nm_grains_W_per_m_K": 1.6, "frequency_below_which_heat_is_carried_in_100_nm_grains_cm-1": {"50%": 54, "90%": 247}, "percent_of_heat_by_the_lowest_three_branches_in_100_nm_grains": 65, "lattice_thermal_diffusivity_mm2_per_s": 0.94, "isochoric_heat_capacity_MJ_per_m3_K": 1.94, "heat_carriers": {"median_free_path_nm": 11, "median_speed_km_per_s": 2.6, "median_lifetime_ps": 3.5, "percent_of_heat_capacity_that_carries_half_the_heat": 1.3}, "frequency_below_which_heat_is_carried_cm-1": {"50%": 48, "90%": 218}, "percent_of_heat_by_frequency_cm-1": {"0 to 50": 52, "50 to 100": 26, "100 to 150": 7, "150 to 200": 4, "200 to 250": 3, "250 to 300": 2, "300 to 350": 2, "over 350": 4}, "percent_of_heat_by_branch": {"1": 23, "2": 33, "3": 14, "4": 3, "5": 3, "6": 1, "7 to 42": 23}, "modes_that_carry_the_most_heat": [{"branch": 2, "at": "q = (0, 0, 1/9)", "equivalent_wavevectors": 2, "frequency_cm-1": 16, "speed_km_per_s": 2.9, "lifetime_ps": 47, "percent_of_heat": 2.4}, {"branch": 2, "at": "q = (1/5, 0, 0)", "equivalent_wavevectors": 2, "frequency_cm-1": 18, "speed_km_per_s": 2.6, "lifetime_ps": 45, "percent_of_heat": 2.4}, {"branch": 2, "at": "q = (0, 1/7, 1/9)", "equivalent_wavevectors": 4, "frequency_cm-1": 28, "speed_km_per_s": 3.8, "lifetime_ps": 13, "percent_of_heat": 2.2}, {"branch": 2, "at": "q = (1/5, 1/7, −1/9)", "equivalent_wavevectors": 4, "frequency_cm-1": 33, "speed_km_per_s": 3.3, "lifetime_ps": 14, "percent_of_heat": 1.8}, {"branch": 3, "at": "q = (0, 0, 1/9)", "equivalent_wavevectors": 2, "frequency_cm-1": 29, "speed_km_per_s": 4.9, "lifetime_ps": 12, "percent_of_heat": 1.7}, {"branch": 3, "at": "q = (0, 1/7, 0)", "equivalent_wavevectors": 2, "frequency_cm-1": 37, "speed_km_per_s": 5.1, "lifetime_ps": 7.2, "percent_of_heat": 1.5}, {"branch": 2, "at": "q = (1/5, 1/7, 0)", "equivalent_wavevectors": 4, "frequency_cm-1": 33, "speed_km_per_s": 3.3, "lifetime_ps": 10, "percent_of_heat": 1.4}, {"branch": 2, "at": "q = (0, 1/7, 0)", "equivalent_wavevectors": 2, "frequency_cm-1": 12, "speed_km_per_s": 1.7, "lifetime_ps": 62, "percent_of_heat": 1.4}], "heat_capacity_weighted_anharmonic_linewidth_percent_of_frequency": 4.9, "cubic_forces_at_classical_thermal_displacements_percent_of_harmonic": 14, "four_phonon_percent_of_heat_carrying_phonons_scattering": 20, "tunnelling_percent_of_conductivity": 20}, "structure": {"cell": {"a": 10.157, "b": 7.162, "c": 6.785, "beta": 107.41}, "sites": [["Er", "4i", 0.2229, 0, 0.1105], ["Mo", "4i", 0.3626, 0, 0.7314], ["O", "4i", 0.2954, 0, 0.4636], ["O", "4i", 0.4569, 0, 0.1989], ["O", "8j", 0.2006, 0.309, 0.1534], ["Cl", "4i", 0.0093, 0, 0.7645]], "relaxed_in": "r²SCAN", "starting_structure": "a calculated one from the Materials Project"}, "ground_state": {"method": "r²SCAN", "program": "our DFT code", "energy_above_hull_meV_per_atom": 0, "magnetic_order_without_4f_moments": "none"}, "notes_on_the_results": {"notes": ["The direction of the lowest principal value lies 16° from a.", "The values by direction aren't settled, since the mesh of phonons is too coarse for them.", "The conductivity would be 25% higher without four-phonon scattering, and 3% lower in the relaxation-time approximation.", "Our own correction for the longest sound waves, which phono3py's mesh samples poorly, gives 9% of the conductivity.", "The grains' walls are taken to scatter every phonon. The conductivity in grains includes 0.36 W/(m K) of tunnelling, which was calculated again with the walls' scattering added to the modes' widths.", "Tunnelling isn't calculated again for the mean values without four-phonon scattering and with one isotope of each element, but is held at 0.36 W/(m K).", "By the fitted force constants, the lowest optical mode at Γ is 54 cm⁻¹, moving the atoms mostly along b, with 73% of its kinetic energy on Cl and 15% on Er; and the lowest mode of the waves that double the cell, at the zone-boundary point q = (1, 0, 0), is 34 cm⁻¹, moving the atoms mostly along b, with 43% of its kinetic energy on Er, 34% on Mo and 22% on O (11% on O1). Under 40 cm⁻¹ the fit can be off by tens of cm⁻¹, and can hide a weak instability. A mode can be low because its atoms are heavy, so these shares needn't show which atom is held most loosely.", "At 300 K its phonons are strongly damped. Heat then also shifts their frequencies, which is left out, and can change the value by a third or more.", "A separate calculation of its harmonic spectrum, by frozen waves, found no imaginary mode at its own wavevectors."]}, "run_times": {"this_property": ["Drawing of randomly displaced supercells: 2 s on 4 vCPUs (AMD EPYC).", "Our DFT code, r²SCAN single point, 56 runs: from 9 s (70 atoms, 4 k-points) to 22 s (70 atoms, 9 k-points) on 16 vCPUs (AMD EPYC), summing to 11 min.", "Our DFT code, r²SCAN single point, 48 runs: from 15 s (56 atoms, 2 k-points) to 31 s (42 atoms, 2×2×2 k-mesh) on 4 vCPUs (AMD EPYC), summing to 17 min.", "Our DFT code, r²SCAN DFPT permittivity and Born charges with their ground state (14 atoms, 48 k-points): 57 s on 16 vCPUs (AMD EPYC).", "phono3py and FourPhonon, phonon Boltzmann transport with three-phonon scattering and randomly sampled four-phonon processes, after a fit of force constants to given forces (14 atoms, 630 three-phonon q-points): 8.4 min on 16 vCPUs (Intel Xeon).", "Together these used 6.5 vCPU-hours."]}}